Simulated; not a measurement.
{"formula": "Zr2AlN", "space_group": "R-3m", "property": "optical response and colour of a metal", "method": {"name": "r²SCAN", "program": "dft", "known_error": "In our tests on 21 metals, its reflectance near 633 nm missed the measured one by 4 percentage points in the median, but by 19 to 28 in copper, TiN and AuAl₂, and in an earlier test by 38 in VN."}, "notes": ["The spectrum is that of independent particles, without local fields or spin–orbit coupling. The free electrons' damping isn't calculated, but taken as 0.1 eV. The transitions between bands are smeared by 0.1 eV, and their lifetimes, which would smooth peaks and dips, are left out.", "A reflectance is a flat surface's at normal incidence, and the colour is that of its mirror reflection in daylight. They and ε are means over polarisations. The film is free-standing and has that mean ε, and the sunlight is AM1.5G. The sphere is far smaller than the wavelength, and a value for a range is a mean over photon energy.", "The lowest plasmon is taken as the first energy at which ε₁ rises through zero with an ε₂ under 2, or under 5 if that zero is sharp. The strongest peak of energy loss can lie far higher. Over 8 eV ε₁ often grazes zero, so the plasmon can be many eV wide, and another zero could have counted. Its energy hasn't been tested against measurement."], "caution": "The crystal's structure or ground state is in some doubt; see the notes after the results.", "values": {"unscreened_plasma_energy_of_free_electrons_eV": 4.15, "polarisation_of_plasmon_and_onset": "none, as they are those of the mean ε", "lowest_plasmon_eV": 15.85, "interband_onset_eV": null, "reflectance_percent": {"450 nm": 53, "550 nm": 55, "633 nm": 53, "650 nm": 53}, "permittivity_at_633_nm": {"ε1": 3.8, "ε2": 23}, "interband_ε2": {"0.5 eV": 28, "0.75 eV": 23, "1 eV": 26, "1.25 eV": 25, "1.5 eV": 24, "2 eV": 23, "3 eV": 15, "5 eV": 6.6}, "colour_CIELAB": {"L*": 79, "a*": -1, "b*": 1, "C*": 1}, "sunlight_absorbed_by_an_opaque_piece_percent": 45, "daylight_through_a_10_nm_film_percent": 20, "width_of_hyperbolic_range_eV": 0.0, "absorption_of_a_small_sphere_in_water_um2_per_um3": {"400 to 700 nm": 14, "700 to 1350 nm": 5.1}, "mean_interband_ε2_from_800_to_2500_nm": 25}, "structure": {"cell": {"a": 3.236, "c": 21.738}, "sites": [["Zr", "6c", 0, 0, 0.2257], ["Al", "3a", 0, 0, 0], ["N", "3b", 0, 0, 0.5]], "relaxed_in": "r²SCAN", "starting_structure": "a calculated one from the Alexandria database"}, "ground_state": {"method": "r²SCAN", "program": "dft", "energy_above_hull_meV_per_atom": 112, "magnetic_order": "none"}, "notes_on_the_results": {"notes": ["The free electrons' plasma energy is 4.15 eV (4.2 across c and 4.1 along c). The mean ε₁ first rises through zero at 0.81 eV, but with an ε₂ of 27 that is too damped to count as a plasmon. The lowest zero that is sharp, or has little loss, is the plasmon at 15.85 eV.", "Up to 8 eV, the mean ε₂ of the transitions between bands has a local peak of 8.2 at 5.6 eV. It is already over 1 at 0.3 eV, the lowest energy that is looked at, so no onset is given. A clear window, in which it stays under 1 just above the plasmon, is looked for only where the plasmon lies under 5 eV.", "At 633 nm, depending on the polarisation, it reflects 55% across c and 51% along c, a contrast of 4 points.", "Between 0.5 and 5 eV, a small sphere of it in water absorbs with its most prominent peak at 4.36 eV, where its cross-section for each volume is 67 μm² per μm³ and ε is −1.7 + 4.5i for the polarisation that absorbs most. The sphere's plasmon needs ε₁ near −3.5 and a small ε₂.", "From 5.69 eV to 6.49 eV, ε₁ is negative for one polarisation and positive for another, and that is the widest of several such stretches. But to count as hyperbolic it has to be larger in size than ε₂ in both, and no such range is 0.05 eV wide. Within that stretch it comes nearest at 6.22 eV, where ε is −1.0 + 8.1i across c and 0.88 + 7.4i along c.", "The remaining notes are on the crystal's structure and ground state.", "Another structure of this formula, one from the Materials Project in space group P6_3/mmc, lies 55 meV per atom below the crystal."]}, "run_times": {"this_property": ["r²SCAN single point with independent-particle optics (4 atoms, 968 k-points, 48 bands, k·p interpolation between the k-points): 29 s on 4 vCPUs (AMD EPYC)."]}}